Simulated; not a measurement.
{"material": "amorphous Si₇₁B₂₁Ca₈ oxynitride with 20% N", "nominal_atomic_percent": {"B": 7.92, "Ca": 3.02, "N": 12.45, "O": 49.81, "Si": 26.79}, "how_its_cells_were_made": "The learned potential PET-MAD-S 1.6 cooled 6 melts of about 98 atoms (starting temperature 3900 to 4500 K) at 110 to 120 K/ps, with its pressure corrected to DFT's, to 45% of their starting temperature, and then to 300 K in a few ps. VASP, in r²SCAN+rVV10 without spin, then relaxed each glass's atoms and volume at 0 K. Springs kept the hot anions from pairing. So fast a quench leaves more disorder than a real glass has, and the composition may really crystallise or unmix.", "cell": "Number 2 of 6. One cell's values scatter about the glass's.", "atoms_in_the_cell": {"B": 8, "Ca": 3, "N": 12, "O": 49, "Si": 26}, "structure": {"method": "A learned potential's quench, last relaxed in r²SCAN+rVV10 by our DFT code.", "cubic_cell_side_angstrom": 11.115, "positions_angstrom": {"B": [[3.2, 8.6, 8.91], [3.48, 0.12, 8.71], [1.21, 2.5, 8.54], [0.76, 4.8, 9.37], [6.93, 10.27, 6.86], [3.62, 2.54, 8.64], [0.73, 10.03, 0.96], [6.83, 8.22, 5.33]], "Ca": [[7.93, 1.69, 10.96], [3.0, 6.92, 5.5], [9.42, 7.83, 3.39]], "N": [[0.46, 10.33, 10.62], [11.07, 5.96, 9.69], [0.01, 9.11, 1.78], [1.39, 4.98, 4.32], [7.47, 0.49, 6.65], [0.29, 3.61, 8.71], [3.87, 1.32, 9.43], [7.61, 2.48, 3.45], [3.05, 9.99, 9.27], [1.91, 7.97, 9.18], [7.55, 9.41, 5.83], [7.21, 7.39, 4.27]], "O": [[1.56, 10.91, 5.68], [0.16, 4.02, 1.86], [5.16, 2.17, 4.54], [8.51, 6.66, 9.94], [2.06, 5.13, 9.81], [10.04, 10.97, 6.15], [6.1, 9.78, 7.84], [0.3, 1.96, 0.12], [0.86, 1.24, 8.87], [4.3, 7.9, 8.48], [4.24, 7.38, 1.23], [10.11, 6.39, 5.21], [9.18, 4.97, 8.07], [5.61, 7.92, 6.04], [5.48, 0.19, 0.35], [0.51, 9.92, 7.97], [1.58, 7.23, 0.51], [9.85, 7.49, 7.76], [9.66, 1.78, 1.95], [3.23, 0.81, 3.39], [6.23, 4.68, 4.18], [3.45, 0.3, 7.37], [9.18, 2.4, 7.45], [9.45, 0.83, 9.87], [6.35, 9.05, 1.49], [10.69, 3.94, 6.12], [2.44, 2.81, 8.04], [6.99, 3.12, 6.13], [3.38, 1.71, 0.99], [6.96, 2.41, 8.71], [6.5, 6.36, 2.0], [4.56, 3.55, 8.54], [2.94, 8.86, 6.38], [0.9, 6.3, 6.62], [6.56, 4.88, 9.69], [8.78, 0.01, 3.95], [5.65, 11.06, 3.05], [4.39, 10.74, 5.22], [11.08, 8.72, 5.69], [2.57, 5.34, 2.02], [6.15, 7.33, 10.67], [0.09, 6.48, 2.48], [6.69, 7.09, 8.16], [4.49, 6.49, 3.67], [7.72, 0.27, 1.63], [1.88, 10.66, 1.44], [5.61, 2.71, 10.85], [2.3, 7.75, 2.95], [1.13, 1.79, 2.57]], "Si": [[1.06, 5.09, 2.71], [4.66, 0.72, 4.08], [0.95, 7.78, 1.92], [0.0, 2.42, 1.64], [5.63, 8.21, 7.64], [8.41, 1.21, 2.89], [1.33, 9.62, 9.34], [0.25, 5.22, 5.44], [5.9, 3.45, 9.4], [4.52, 1.44, 11.0], [6.26, 10.65, 1.65], [10.99, 0.79, 10.15], [6.18, 6.2, 3.63], [9.66, 6.31, 8.88], [3.42, 6.67, 2.42], [2.4, 0.94, 2.06], [0.3, 10.19, 6.39], [10.74, 7.33, 6.43], [6.95, 6.46, 9.61], [5.84, 7.55, 1.1], [1.45, 6.67, 10.13], [3.08, 10.41, 6.13], [7.62, 2.1, 7.21], [8.55, 10.81, 5.53], [10.09, 3.71, 7.61], [6.55, 3.1, 4.52]]}}, "density": {"method": "The volume that VASP's r²SCAN+rVV10 gave after the learned potential's quench.", "known_error": "It was 4% from the measured density (root mean square) in 45 oxide glasses and dense films.", "g_per_cm3": 2.28}, "thermal_conductivity": {"method": "Calculated by the harmonic theory of Allen and Feldman, in r²SCAN+rVV10 without spin, by our plane-wave PAW DFT code. That relaxed the cell's atoms again at its volume, to 0.003 eV/Å, and found its force constants by perturbation theory, at 500 eV and Γ. They were interpolated to 4×4×4 wavevectors, with the long-ranged forces of the Born charges. A mode's diffusivity sums its couplings to the others by the heat flux, and we gave that sum's delta function a Gaussian's standard deviation of 1.7 meV, which is four spacings of the lower half of the modes. The modes have Bose–Einstein statistics, and the structure is frozen at every temperature. Anharmonicity, the long free paths of sound waves, any electrons' heat and a film's interfaces are left out.", "known_error": "It usually reads low, and it failed its check on films. For about 55 bulk oxide glasses at room temperature, it gave a median 0.8 of the measured value, and 0.65 to 1.1 for eight in ten. About a quarter of those were measured as diffusivities, which we multiplied by our own heat capacities. For 19 oxide and nitride films the median was 0.8 too, but that range was 0.5 to 1.6, and it predicted the changes between one laboratory's films no better than assuming none. In–Zn and In–Ga–Zn oxides read 0.45 to 0.75, and no oxide of Hf or Zr could be checked. Other temperatures are nearly unchecked, and the cold values can be much lower still, as Si₃N₄'s was at 100 K.", "at_300_k_w_per_m_k": 0.89, "along_x_y_and_z_at_300_k_w_per_m_k": [0.872, 0.944, 0.854], "by_temperature_w_per_m_k": {"100 K": 0.436, "150 K": 0.611, "200 K": 0.734, "250 K": 0.823, "300 K": 0.89, "400 K": 0.983, "500 K": 1.04, "600 K": 1.08}}, "dielectric_response": {"method": "Perturbation theory in r²SCAN+rVV10 by our DFT code, on a shifted 2×2×2 mesh, with the ions' part from the harmonic modes at Γ. One soft mode can dominate that part in a cell.", "known_error": "These weren't themselves checked against measurements. In 356 oxide cells both constants were a median 2% above those of a method in VASP, whose static constant erred by about 25% against measured oxides. That one was 1.6 to 1.8 times too high for five of nine films with much La or Zr, and only 0.4 to 0.6 of the four highest measured constants, those of Nb₂O₅, SrTa₂O₆, LaLuO₃ and a bismuth borate.", "electronic_dielectric_constant": 2.44, "static_dielectric_constant": 6.09, "mean_born_charges_e": {"B": 2.0, "Ca": 2.37, "N": -1.92, "O": -1.68, "Si": 3.17}}, "run_times": ["r²SCAN+rVV10 relaxation, perturbation theory with a field and Allen–Feldman sums in our DFT code (98 atoms): 360 s on 16 vCPUs (AMD EPYC)."]}